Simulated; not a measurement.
{"formula": "CaY2InO", "space_group": "P4/mmm", "property": "plasma frequency and Fermi velocity", "method": {"name": "r²SCAN", "program": "The DFT code and BoltzTraP2 26.3.1", "known_error": "In our tests on 28 metals, its plasma frequencies missed the measured ones by 13% in the median and were mostly too high, most of all in the magnets Fe and FeSn, at 1.7 and 2.6 times the measured."}, "notes": ["BoltzTraP2 interpolated the bands from 180 irreducible k-points. The sums over the Fermi surface are at 300 K, without spin–orbit coupling. The plasma frequency is Drude's, unscreened. All electrons are taken to have one mean free path λ, which isn't calculated. Correlations that make electrons heavier are left out."], "values": {"plasma_frequency_eV": 2.96, "rms_fermi_velocity_1e5_m_per_s": 4.29, "resistivity_times_mean_free_path_1e-16_ohm_m2": 24.3, "lowest_plasma_frequency_eV": 2.41, "highest_plasma_frequency_eV": 3.21, "resistivity_times_mean_free_path_along_best_axis_1e-16_ohm_m2": 20.6, "resistivity_times_mean_free_path_along_worst_axis_1e-16_ohm_m2": 37.9}, "structure": {"cell": {"a": 4.788, "c": 4.788}, "sites": [["Ca", "1a", 0, 0, 0], ["Y", "2e", 0, 0.5, 0.5], ["In", "1c", 0.5, 0.5, 0], ["O", "1b", 0, 0, 0.5]], "relaxed_in": "r²SCAN", "starting_structure": "a calculated one from the Alexandria database"}, "ground_state": {"method": "r²SCAN", "program": "dft", "energy_above_hull_meV_per_atom": 15, "magnetic_order": "none"}, "notes_on_the_results": {"notes": ["The plasma frequency is 3.21 eV in the ab plane and 2.41 along c, with a root mean square of 2.96. On their own k-mesh, these sums have 0.40 states per eV and atom at the Fermi level.", "The resistivity times λ is 20.6 × 10⁻¹⁶ Ω m² in the ab plane and 37.9 along c, with a harmonic mean of 24.3."]}, "run_times": {"this_property": ["r²SCAN single point with band energies, 3 runs (5 atoms, 392 k-points): from 9 s (bands at 75 k-points) to 13 s (bands at 320 k-points) on 4 vCPUs (AMD EPYC), summing to 32 s.", "BoltzTraP2, band interpolation and Boltzmann transport, 2 runs (5 atoms, 3 bands): 4 s (75 irreducible k-points) and 4 s (180 irreducible k-points) on 4 vCPUs (AMD EPYC).", "Together these used 2.7 vCPU-minutes."]}}